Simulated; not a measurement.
{"formula": "Rb2LiTiCl6", "space_group": "C2/m", "property": "relaxed structure and formation energy", "method": {"name": "r²SCAN+U+rVV10 (U = 1.4 eV on Ti)", "program": "dft", "known_error": "On oxides and halides with a U in our tests, it missed measured formation enthalpies by 0.03 eV per atom and volumes by 2% on average. Its competing phases and elements may have used any of our builds. Put on one zero, their energies agreed within 0.13 meV per atom in nine of ten, but about one magnetic run in fifty ended in another state."}, "notes": ["A learned potential took the relaxation's first steps, and DFT finished it. No distortion of lower symmetry was looked for, except any that an order of spins or orbitals brings, so the crystal may be unstable against one.", "The hull is built from a list of measured and predicted phases of these elements, in the same method. Most of those were relaxed by a learned potential and then loosely by DFT, which in a few left the potential's cell as it was.", "The energies of the metals with a U, and of O₂, F₂ and Cl₂, each have a shift that is fitted to measured formation enthalpies.", "A label such as Cl1 counts that element's sites, in the structure's order.", "The formation energy is relative to bcc Rb, bcc Li, Ti's fitted energy and Cl₂'s fitted energy.", "Our list of phases has no other structure of this formula, so none was compared.", "Its gap is called direct or indirect in the zone of the magnetic cell, which is twice as large as the crystal's primitive cell and folds its bands.", "In our tests on five chlorides and bromides, the gap in r²SCAN with a U was up to 1.5 eV too narrow.", "r²SCAN+U+rVV10 can choose the wrong magnetic order, or give one to a crystal that really has none.", "A U can give moments to a compound with one d electron that really has none, as it does the metal SrVO₃, and VO₂, whose ions really pair.", "With a U, an order of the d orbitals can distort a crystal far more than it really does."], "caution": "Some of these results are doubtful; see the notes after them.", "values": {"formation_energy_eV_per_atom": -2.137, "energy_above_hull_meV_per_atom": 0, "band_gap_eV": 1.78, "gap_is_direct": false, "least_direct_gap_eV": 1.82, "density_g_per_cm3": 2.91, "volume_Å3_per_atom": 25.06, "magnetic_order": "antiferromagnetic", "kind_of_order_is_decided_in_this_method": false, "net_moment_μB_per_formula_unit": 0.0, "dimensions_of_bonding": 3, "is_polar": false, "nearest_neighbours_Å": {"Ti–Cl": 2.42, "Li–Cl": 2.49, "Rb–Cl": 3.48}, "neighbours": {"Rb": "12 Cl at 3.48 to 3.68 Å [RbCl₁₂ anticuboctahedron]", "Li": "6 Cl (2 at 2.49 and 4 at 2.51 Å) [LiCl₆ octahedron, angles 86 to 94°]", "Ti": "6 Cl (4 at 2.42 and 2 at 2.45 Å) [TiCl₆ octahedron]", "Cl1": "1 Ti at 2.45 Å, 1 Li at 2.49 Å and 4 Rb (2 at 3.48, 1 at 3.54 and 1 at 3.68 Å)", "Cl2": "1 Ti at 2.42 Å, 1 Li at 2.51 Å and 4 Rb at 3.48 to 3.67 Å"}, "shortest_distances_of_other_pairs_Å": {"Li–Ti": 2.97}, "lowest_mixture_of_other_formulas": [{"formula": "Rb3Ti2Cl9", "space_group": "Cmc2_1", "share_of_atoms": 0.7, "formation_energy_eV_per_atom": -2.116, "structure_is_by_analogy": true}, {"formula": "RbLiCl2", "space_group": "Cmcm", "share_of_atoms": 0.2, "formation_energy_eV_per_atom": -2.152, "structure_is_from": "the Materials Project"}, {"formula": "LiCl", "space_group": "Fm-3m", "share_of_atoms": 0.1, "formation_energy_eV_per_atom": -2.07, "structure_is_from": "the Materials Project"}], "energy_above_that_mixture_meV_per_atom": -19}, "structure": {"cell": {"a": 12.109, "b": 6.962, "c": 5.945, "beta": 90.57}, "sites": [["Rb", "4i", 0.3318, 0, 0.7489], ["Li", "2a", 0, 0, 0], ["Ti", "2c", 0, 0, 0.5], ["Cl", "4i", 0.1629, 0, 0.2601], ["Cl", "8j", 0.0809, 0.2453, 0.7387]], "relaxed_in": "r²SCAN+U+rVV10 (U = 1.4 eV on Ti)", "before_relaxation": {"source": "a calculated one, made by putting other elements into a structure from the Materials Project or the Crystallography Open Database and relaxing it with the learned potential PET-OMat", "space_group": "P-3m1", "cell": {"a": 7.184, "c": 6.128}, "sites": [["Rb", "2d", "1/3", "2/3", 0.267], ["Li", "1a", 0, 0, 0], ["Ti", "1b", 0, 0, 0.5], ["Cl", "6i", 0.158, 0.842, 0.7358]]}}, "notes_on_the_results": {"notes": ["The lowest orders that were compared lie within 1 meV per magnetic atom of each other, so in this method the crystal would order only below about 10 K, if at all, unless other pairs of spins couple more strongly.", "The crystal's relaxation began in space group P-3m1 with 10 atoms in the primitive cell, and didn't keep that symmetry.", "Through its 6 Cl, Li shares faces with 2 Ti. Through its 6 Cl, Ti shares faces with 2 Li. That count leaves out Rb.", "The magnetic order is undecided, since the lowest states are too close to rank with confidence.", "The gap depends on the order: in r²SCAN+U+rVV10 and on the same k-points, another state, with a net moment of 1.0 μB per formula unit, has a gap that is 0.21 eV narrower.", "Occupations of the d shells' natural orbitals, out of 1 for each spin, with U = 1.4 eV on Ti: Ti, majority 0.99, 0.27, 0.24, 0.11 × 2 and minority 0.24, 0.23, 0.09 × 2, 0.07.", "The electrons with a U may settle in several states, and this is the lowest that a search found in this cell. The orbitals with a U have less symmetry than the starting structure, and the atoms were free to follow."]}, "run_times": {"relaxation_and_ground_state": ["The learned potential PET-MAD, first guess at the structure, which DFT may not use (10 atoms): 10 s on 4 vCPUs (Intel Xeon).", "r²SCAN+U+rVV10 single point, 8 runs (10 atoms, 48 k-points): from 7 s (spin-polarised, light settings) to 30 s (spin-polarised) on 4 vCPUs, summing to 1.9 min.", "r²SCAN+U+rVV10 single point, 8 runs (20 atoms, spin-polarised): from 10 s (24 k-points, light settings) to 31 s (96 k-points) on 16 vCPUs (Intel Xeon), summing to 2.0 min.", "r²SCAN+U+rVV10 search for the lowest filling of the orbitals, 3 runs (spin-polarised, light settings): from 67 s (20 atoms, 12 k-points) to 4.4 min (10 atoms, 18 k-points) on 4 vCPUs (Intel Xeon), summing to 8.2 min.", "r²SCAN+U+rVV10 relaxation, 5 runs (10 atoms, spin-polarised): from 13 s (192 k-points, 2 steps) to 45 s (48 k-points, 10 steps) on 16 vCPUs (Intel Xeon), summing to 2.1 min.", "r²SCAN+U+rVV10 single point with band energies, 2 runs (20 atoms, 96 k-points, spin-polarised): 57 s (bands at 64 k-points) and 83 s (bands at 45 k-points) on 16 vCPUs (Intel Xeon).", "Together these used 2.4 vCPU-hours."]}}